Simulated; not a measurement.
{"formula": "Ti2MoFe", "space_group": "Pmma", "property": "a calculation that gave no result", "of": {"calculation": "a Mössbauer calculation", "settings": {"element": "Fe"}}, "method": {"name": "a Mössbauer calculation, for the crystal as relaxed in r²SCAN", "program": "dft"}, "notes": ["The remaining notes are on the crystal's structure and ground state.", "r²SCAN puts the magnetic metals Cr, Fe and Co too low in energy beside many of their compounds, so one that has been made can seem unstable, most of all where that element is among its competing phases.", "r²SCAN can give a metal moments that are too large, or that the real one lacks, and can choose the wrong order."], "structure": {"cell": {"a": 4.302, "b": 3.092, "c": 8.805}, "sites": [["Ti", "2e", 0.25, 0, 0.1148], ["Ti", "2e", 0.25, 0, 0.6344], ["Mo", "2f", 0.25, 0.5, 0.3707], ["Fe", "2f", 0.25, 0.5, 0.8813]], "relaxed_in": "r²SCAN", "starting_structure": "a calculated one from the Alexandria database"}, "ground_state": {"method": "r²SCAN", "program": "dft", "energy_above_hull_meV_per_atom": 86, "magnetic_order": "antiferromagnetic"}, "notes_on_the_results": {"notes": ["The electrons settled in another state when they were calculated again."]}, "run_times": {"this_calculation": ["r²SCAN single point with electric field gradients, 5 runs (16 atoms, spin-polarised): from 72 s (352 k-points) to 7.1 min (816 k-points) on 16 vCPUs, summing to 17 min."]}}